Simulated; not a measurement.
{"formula": "Ti2Ni2SnSb", "space_group": "I-42d", "property": "relaxed structure and formation energy", "method": {"name": "r²SCAN", "program": "dft", "known_error": "On alloys and other crystals with few anions or none in our tests, it missed measured formation enthalpies by 0.05 eV per atom and volumes by 1.5% on average. Its competing phases and elements may have used any of our builds. Put on one zero, their energies agreed within 0.13 meV per atom in nine of ten, but about one magnetic run in fifty ended in another state."}, "notes": ["A learned potential took the relaxation's first steps, and DFT finished it. No distortion of lower symmetry was looked for, except any that an order of spins or orbitals brings, so the crystal may be unstable against one.", "The values with spin–orbit coupling rest on a further run, with no atom moved. All the others leave it out.", "The hull is built from a list of measured and predicted phases of these elements, in the same method. Most of those were relaxed by a learned potential and then loosely by DFT, which in a few left the potential's cell as it was.", "In our tests the cohesive energies of 22 transition metals missed by 0.4 eV per atom on average, and a compound carries its elements' errors in proportion.", "The states at the Fermi level are averaged over about 0.1 eV.", "Our list of phases has no other structure of this formula, so none was compared.", "r²SCAN puts grey tin, the reference for Sn, about 0.1 eV per atom too far below white tin, the metal (against the real difference in Mehl et al., arXiv:2010.07168). So a metal's formation energy can be about 0.1 eV too high for each Sn atom, as our fit to measured intermetallics also finds, with a wide scatter. That changes its energy above the hull only where elemental Sn is a competing phase."], "structure": {"cell": {"a": 5.903, "c": 11.816}, "sites": [["Ti", "8c", 0, 0, 0.2479], ["Ni", "8d", 0.2546, 0.25, 0.125], ["Sn", "4a", 0, 0, 0], ["Sb", "4b", 0, 0, 0.5]], "relaxed_in": "r²SCAN", "before_relaxation": {"source": "a guess, made by putting other elements into another crystal's structure, and relaxing or resizing it with learned potentials", "space_group": "I-42d", "cell": {"a": 5.9, "c": 11.798}, "sites": [["Ti", "8c", 0, 0, 0.247], ["Ni", "8d", 0.2551, 0.25, 0.125], ["Sn", "4a", 0, 0, 0], ["Sb", "4b", 0, 0, 0.5]]}}, "values": {"formation_energy_eV_per_atom": -0.585, "energy_above_hull_meV_per_atom": 10, "cohesive_energy_eV_per_atom": 4.66, "band_gap_eV": 0.0, "states_at_fermi_level_per_eV_per_atom": 0.59, "unenhanced_sommerfeld_coefficient_mJ_per_K2_per_mol_of_atoms": 1.38, "density_g_per_cm3": 7.32, "volume_Å3_per_atom": 17.16, "magnetic_order": "none", "formation_energy_with_spin_orbit_eV_per_atom": -0.583, "band_gap_with_spin_orbit_eV": 0.0, "states_at_fermi_level_with_spin_orbit_per_eV_per_atom": 0.59, "dimensions_of_bonding": 3, "is_polar": false, "nearest_neighbours_Å": {"Ni–Sb": 2.54, "Ti–Ni": 2.56, "Ni–Sn": 2.57}, "neighbours": {"Ti": "4 Ni at 2.56 Å, 3 Sn (1 at 2.93 and 2 at 2.95 Å) and 3 Sb (2 at 2.95 and 1 at 2.98 Å)", "Ni": "2 Sb at 2.54 Å, 4 Ti at 2.56 Å and 2 Sn at 2.57 Å", "Sn": "4 Ni at 2.57 Å and 6 Ti (2 at 2.93 and 4 at 2.95 Å)", "Sb": "4 Ni at 2.54 Å and 6 Ti (4 at 2.95 and 2 at 2.98 Å)"}, "lowest_mixture_of_other_formulas": [{"formula": "TiNiSn", "space_group": "F-43m", "share_of_atoms": 0.5, "formation_energy_eV_per_atom": -0.581, "structure_is_from": "the Materials Project"}, {"formula": "Ti3Ni4Sb4", "space_group": "I-42m", "share_of_atoms": 0.383, "formation_energy_eV_per_atom": -0.629, "structure_is_from": "OQMD"}, {"formula": "Ti10NiSb5", "space_group": "I422", "share_of_atoms": 0.088, "formation_energy_eV_per_atom": -0.568, "structure_is_by_analogy": true}, {"formula": "TiNi3", "space_group": "P6_3/mmc", "share_of_atoms": 0.029, "formation_energy_eV_per_atom": -0.465, "structure_is_from": "the Materials Project"}], "energy_above_that_mixture_meV_per_atom": 10}, "notes_on_the_results": {"notes": ["The formation energy is relative to ω-Ti (lower in r²SCAN than its usual form), ferromagnetic fcc Ni, grey Sn and rhombohedral Sb.", "The relaxed crystal is itself among the listed phases, one built by analogy with a form of Ti₂Ni₂GaSb.", "No lower state came from starting with parallel or opposed spins."]}, "run_times": {"relaxation_and_ground_state": ["The learned potential PET-OMat, first guess at the structure, which DFT may not use (12 atoms): 7 s on 4 vCPUs (Intel Xeon).", "r²SCAN single point, 10 runs (12 atoms): from 12 s (147 k-points, light settings) to 37 s (147 k-points, spin-polarised, light settings) on 4 vCPUs (AMD EPYC), summing to 3.9 min.", "r²SCAN single point, 2 runs (24 atoms, 72 k-points, spin-polarised, light settings): 21 to 23 s each on 16 vCPUs (AMD EPYC).", "r²SCAN relaxation (12 atoms, 200 k-points, 4 steps): 10 s on 16 vCPUs (AMD EPYC).", "r²SCAN single point with band energies (12 atoms, 245 k-points, bands at 105 k-points): 17 s on 16 vCPUs (AMD EPYC).", "r²SCAN single point with density of states (12 atoms, 5×5×5 k-mesh, 10×10×10 k-mesh for the density of states): 13 s on 16 vCPUs (AMD EPYC).", "r²SCAN+SOC single point with density of states (12 atoms, 5×5×5 k-mesh, 10×10×10 k-mesh for the density of states): 41 s on 16 vCPUs (Intel Xeon).", "Together these used 49 vCPU-minutes."]}}